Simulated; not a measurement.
{"formula": "Bi3O5", "space_group": "P-1", "property": "elastic stiffness", "method": {"name": "r²SCAN, from the stresses under strains of about 1% with the atoms relaxed, at 0 K", "program": "dft", "known_error": "In our tests of r²SCAN on semiconductors and insulators without moments, the bulk modulus was typically 6% from the measured one (167 crystals), and the shear modulus 4%, mostly too high (57)."}, "notes": ["The constants are the independent ones, in Voigt's notation, with x along a and y in the plane of a and b.", "The first three moduli are a polycrystal's, as Hill's means of Reuss's and Voigt's bounds, and they give the sound speeds and the Debye temperature. The hydrostatic bulk modulus is a single crystal's, in the limit of zero pressure. The minimum conductivity is Cahill's estimate of what vibrations alone would carry in the same solid fully disordered, at high temperature, and isn't the crystal's.", "An elastically stable crystal can still have unstable vibrations.", "The values leave out spin–orbit coupling.", "The remaining notes are on the crystal's structure and ground state.", "The gap in r²SCAN is typically 20 to 30% too narrow, by our tests."], "caution": "Some of these results are doubtful; see the notes after them.", "values": {"bulk_modulus_GPa": 69.7, "shear_modulus_GPa": 26.1, "young_modulus_GPa": 69.6, "poisson_ratio": 0.33, "elastically_stable": true, "elastic_constants_GPa": {"C11": 120, "C12": 43.0, "C13": 39.8, "C22": 108, "C23": 77.8, "C33": 104, "C44": 32.7, "C55": 42.6, "C66": 21.9, "C14": -2.4, "C15": 9.9, "C16": 8.9, "C24": 5.4, "C25": 9.8, "C26": 9.6, "C34": -8.2, "C35": 17.8, "C36": 1.5, "C45": 4.0, "C46": 2.4, "C56": 8.2}, "density_g_per_cm3": 8.77, "hydrostatic_bulk_modulus_GPa": 66.8, "bulk_modulus_bounds_GPa": [66.8, 72.5], "shear_modulus_bounds_GPa": [21.4, 30.8], "universal_anisotropy_index": 2.3, "bulk_over_shear_modulus": 2.67, "young_moduli_along_x_y_z_GPa": [99.1, 39.6, 36.7], "linear_compressibilities_along_x_y_z_per_TPa": [5.81, 3.21, 5.94], "longitudinal_sound_speed_km_per_s": 3.45, "transverse_sound_speed_km_per_s": 1.72, "mean_sound_speed_km_per_s": 1.93, "debye_temperature_K": 225, "minimum_lattice_thermal_conductivity_W_per_m_K": 0.59}, "structure": {"cell": {"a": 5.748, "b": 6.689, "c": 8.087, "alpha": 69.87, "beta": 89.49, "gamma": 67.78}, "sites": [["Bi", "1a", 0, 0, 0], ["Bi", "1b", 0, 0, 0.5], ["Bi", "2i", 0.2915, 0.4031, 0.1604], ["Bi", "2i", 0.3288, 0.3581, 0.6457], ["O", "2i", 0.0712, 0.3017, 0.9735], ["O", "2i", 0.096, 0.3402, 0.3839], ["O", "2i", 0.1451, -0.0024, 0.768], ["O", "2i", 0.3573, 0.7228, 0.1444], ["O", "2i", 0.3922, 0.6845, 0.5502]], "relaxed_in": "r²SCAN", "starting_structure": "a calculated one from the Alexandria database"}, "ground_state": {"method": "r²SCAN", "program": "dft", "energy_above_hull_meV_per_atom": 64, "magnetic_order": "none"}, "notes_on_the_results": {"notes": ["The crystal is so anisotropic that its polycrystal's shear modulus, and what follows from that, is only a rough guide."]}, "run_times": {"this_property": ["r²SCAN relaxation in a fixed cell for the elastic constants, 13 runs (16 atoms, 80 k-points): from 19 s (5 steps) to 38 s (9 steps) on 16 vCPUs (AMD EPYC), summing to 6.7 min."]}}